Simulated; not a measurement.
{"formula": "Ba2GdUO6", "space_group": "Fm-3m", "property": "magnetic ground state among collinear orders", "method": {"name": "r²SCAN+U (U = 1 eV on uranium)", "program": "dft", "known_error": "On oxides and halides of Ce and uranium we have tested it on only two measured magnets, which are too few to give its error."}, "notes": ["The moments are spins alone, and a site's is that within a sphere whose radius is about 0.4 of its atom's shortest bond.", "The values with spin–orbit coupling rest on a further run, with no atom moved and the spins started along c. All the others leave it out. A small change in an actinide's spin doesn't show that the coupling matters little.", "The moments on uranium are the spins alone, without the orbital moment, which opposes the spin and is usually as large or larger. The real moments on uranium, and their order, may be quite different, or they may vanish.", "In our tests on UO₂, CeO₂ and CeF₃, the gap in r²SCAN+U was about 1 to 3 eV too narrow (against the measured gaps in Chen and Kaltsoyannis, J. Phys. Chem. C 126, 11426, 2022; Lukens et al., Chemical Science, 2023; and Itoh et al., Journal of Luminescence, 2009).", "With spin–orbit coupling a gap in r²SCAN+U is usually too narrow, so it needn't be nearer the real one than the gap without."], "caution": "Some of these results are doubtful; see the notes after them.", "structure": {"cell": {"a": 8.81}, "sites": [["Ba", "8c", 0.25, 0.25, 0.25], ["Gd", "4a", 0, 0, 0], ["U", "4b", 0.5, 0.5, 0.5], ["O", "24e", 0.2567, 0, 0]], "relaxed_in": "r²SCAN+U (U = 1 eV on uranium)", "starting_structure": "a calculated one from the Materials Project"}, "values": {"magnetic_order": "ferromagnetic", "kind_of_order_is_decided_in_this_method": false, "net_moment_μB_per_formula_unit": 8.0, "magnetisation_T": 0.55, "site_moments_μB": {"Gd": 6.82, "U": 0.89, "O": -0.03}, "with_spin_orbit": {"sizes_of_spin_moments_μB": {"Gd": 6.79, "U": 0.83}, "net_spin_moment_μB_per_formula_unit": 7.92}, "without_it_on_the_same_k_points": {"sizes_of_spin_moments_μB": {"Gd": 6.82, "U": 0.89}, "net_spin_moment_μB_per_formula_unit": 8.0}, "list_of_orders": [{"order": "spins opposed in half of the U–U pairs at 6.23 Å, half of the Gd–Gd pairs at 6.23 Å and half of the Gd–U pairs at 4.41 Å", "energy_meV_per_magnetic_atom": -0.1}, {"order": "parallel spins", "energy_meV_per_magnetic_atom": 0}, {"order": "spins opposed in 2/3 of the U–U pairs at 6.23 Å, 2/3 of the Gd–Gd pairs at 6.23 Å and 1/3 of the Gd–U pairs at 4.41 Å", "energy_meV_per_magnetic_atom": 0.0}, {"order": "Gd opposed to U (spins opposed in none of the U–U pairs at 6.23 Å, none of the Gd–Gd pairs at 6.23 Å and all of the Gd–U pairs at 4.41 Å)", "energy_meV_per_magnetic_atom": 0.6}]}, "ground_state": {"method": "r²SCAN+U", "program": "dft", "energy_above_hull_meV_per_atom": 35}, "notes_on_the_results": {"notes": ["By their coarse meshes of k-points, the list's energies can be several meV off.", "The lowest orders that were compared lie within 1 meV per magnetic atom of each other, so in this method the crystal would order only below about 10 K, if at all, unless other pairs of spins couple more strongly.", "The crystal lies 35 meV per atom above another structure of this formula, one from OQMD in space group C2/m.", "The magnetic order is undecided, since the lowest states are too close to rank with confidence. One of them has opposed spins and no net moment, and the values are for another.", "No state is clearly lower than this one, of those found from six collinear starts. The list's distances and energies, per Gd or U atom, are from rougher runs with fewer k-points, on the structure relaxed from parallel spins. With the full k-points, and relaxed only where that promised a gain, the best other state lies 0.1 meV per Gd or U atom lower. That is so slight that parallel spins are shown by convention. The gap depends on the order: in r²SCAN+U and on the same k-points, another state, with opposed spins and no net moment, has a gap that is 0.08 eV wider. The list leaves out further states, from +0.2 up.", "The electrons with a U may settle in several states, and this is the lowest that a search found in this cell."]}}